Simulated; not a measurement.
{"formula": "Y5Ge3", "space_group": "P6_3/mcm", "property": "dilute substitutional solute", "of": {"solute": "Rh"}, "method": {"name": "r²SCAN supercell, relaxed in a fixed cell and corrected for its strain", "program": "dft", "known_error": "In pure non-magnetic metals, plain r²SCAN missed 22 measured heats of solution by 0.13 eV on average and up to 0.5, 32 changes of volume by 0.6 Å³ and up to 3.8, with transition metals' the worst, and 18 bindings with a vacancy by 0.07 eV and up to 0.2, and all three heats at saturation were 0.3 to 0.7 eV too high; no compound was checked."}, "notes": ["One atom of Rh took the place of one of Ge or Y in a supercell of 48 atoms that repeats every 10.7 Å, and the atoms were relaxed in the fixed cell. Each of three unlike sites was calculated.", "An element's sites are numbered in the order in which the structure lists them."], "caution": "Some of these results are doubtful; see the notes after them.", "structure": {"cell": {"a": 8.497, "c": 6.441}, "sites": [["Y", "4d", "1/3", "2/3", 0], ["Y", "6g", 0.2429, 0, 0.25], ["Ge", "6g", 0.607, 0, 0.25]], "relaxed_in": "r²SCAN", "starting_structure": "a calculated one from the Materials Project"}, "values": {"replaces": "Ge", "heat_of_solution_from_its_element_eV": -1.36, "chemical_potential_of_the_replaced_atom_for_that_heat_from_its_element_eV": -2.47, "heat_of_solution_at_saturation_eV": 0.6, "change_of_volume_Å3_per_solute_atom": -2.8}, "ground_state": {"method": "r²SCAN", "program": "dft", "energy_above_hull_meV_per_atom": 0, "magnetic_order": "none"}, "notes_on_the_results": {"notes": ["Its heat of solution on Ge is −1.36 eV, counted from fcc Rh (space group Fm-3m), so dissolving it gives off heat. That is for the growth of the host that favours the solute most, with a chemical potential, counted from the element at 0 K, of −2.47 eV for Ge, in equilibrium with elemental Y. The heat would be 0.86 eV on Y1 and 1.28 eV on Y2, in the growth that favours each. So those differences needn't be site preferences. The Rh prefers the site of Ge to that of Y1 by 2.55 eV where the host is grown poorest in Ge, and the site of Ge to that of Y1 by 1.67 eV where it is poorest in Y. At saturation the heat on Ge is 0.60 eV, with chemical potentials, counted from the elements at 0 K, of −1.42 eV for Rh and −1.93 eV for Ge, in equilibrium with solid Y₅Rh₃ (structure by analogy). That heat depends on how stable solid Y₅Rh₃ really is, for which only a predicted structure was used. The higher the heat at saturation, the less dissolves.", "With the Rh on Ge, relaxing moves the nearest atoms: 9 Y by between 0.13 Å inwards and 0.06 Å outwards. The Rh ends 0.21 Å off the site, and as nearest neighbours has 9 Y at 2.88 to 3.70 Å and 1 Ge at 3.31 Å. By the cell's stress and the host's bulk modulus, each atom of Rh would shrink the crystal by 2.8 Å³, or 11% of a mean atom's volume. The Rh has next to no moment.", "On Y1 the Rh would change the volume by −12.4 Å³, ends 0.72 Å off the site, and has 4 Ge at 2.66 to 3.00 Å and 4 Y at 2.96 to 3.03 Å. On Y2 it would change the volume by −9.7 Å³, ends 1.16 Å off the site, and has 3 Ge at 2.62 to 3.00 Å and 4 Y at 2.86 to 3.08 Å.", "No site between the atoms was calculated. Each cell was relaxed again after the Rh had been pushed 0.3 Å off its place, so that no symmetry could hold it. That lowered the cell's energy by 0.21 eV for the lone Rh on Y1, and the results above are for that form. A lower form may still have been missed. Zero-point motion and the entropy of vibrations are left out."]}, "run_times": {"this_property": ["Choice of a supercell: 2 s on 16 vCPUs (Intel Xeon).", "r²SCAN single point, 11 runs: from 47 s (16 atoms, 336 k-points) to 7.7 min (48 atoms, 112 k-points, spin-polarised) on 16 vCPUs (AMD EPYC), summing to 35 min.", "r²SCAN relaxation in a fixed cell, 13 runs (48 atoms, 3×3×3 k-mesh): from 35 s (5 steps) to 10 min (spin-polarised, 8 steps) on 16 vCPUs (AMD EPYC), summing to 44 min.", "Together these used 21 vCPU-hours.", "Its runs, timed or not, include those on the perfect crystal, but not any shared ones behind its elements' energies and its competing phases."]}}